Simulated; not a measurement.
{"reaction": "SiF3(iPr-amd) → SiF3 + iPr-amd", "what": "Loss of iPr-amd from (N,N'-diisopropylacetamidinato)trifluorosilane as a radical, in the gas", "ligands": {"iPr-amd": "N,N'-diisopropylacetamidinato"}, "about": "Each species is calculated as one uncharged molecule in vacuum, in its lowest form found, whatever its form in a real solid, liquid or vapour. Molecules are chosen to fill series, and some have never been made.", "series": ["Loss of X from SiF3X as a radical, in the gas", "Loss of iPr-amd from Si(iPr-amd)Z3 as a radical, in the gas"], "method": {"program": "The DFT code, in Gaussian basis sets, with all electrons and scalar relativity (X2C).", "structures": "Shapes, conformers and spins were searched with the learned potential OrbMol-v2. The lowest few of each spin were then relaxed in PBE0-D3(BJ), which also gave the harmonic vibrations. That used x2c-TZVPPall on C and H, and the energies' basis on other atoms.", "energies": "Single points on those structures, each with a search for lower electronic states, in x2c-TZVPPall (quadruple zeta from K on) with added diffuse functions, and with no counterpoise correction. Open shells are unrestricted, and so is a singlet where that lowers it. Each species has the spin that is lowest in ωB97M-V, which is the main method. ωB97M(2) is a double hybrid.", "CCSD(T)": "On restricted Hartree–Fock orbitals, in x2c-TZVPPall, plus MP2's change on going to x2c-QZVPPall with added diffuse functions. Hf to Hg instead have cc-pwCVTZ-PP and cc-pwCVQZ-PP, with core potentials. The valence is correlated, with any shells just under it, and the rest is frozen. It isn't extrapolated to a complete basis.", "thermal_terms": "An ideal gas at 1 bar, of rigid rotors with PBE0-D3(BJ)'s unscaled harmonic vibrations. The entropy of modes under about 100 cm⁻¹ is damped by Grimme's formula. Only one conformer counts, so entropies and free energies of floppy molecules are rough. All the methods share these terms, and the spin–orbit shift.", "charges_and_bond_orders": "Intrinsic charges and spin populations come from the DFT code's own form of intrinsic atomic orbitals, and bond orders are Wiberg–Mayer indices in similar orbitals.", "spin_orbit_coupling": "Only degenerate radicals' first-order lowering is counted, from their PBE0 orbitals, or for a free atom from the DFT code's built-in PBE atom."}, "check_against_measurements": "This reaction counts as unchecked, as the check had too few cases like it. On 36 measured main-group bond enthalpies (nearly all to H, halogens or alkyls, and none of them to Ga or In), ωB97M-V is off by a mean of 10 kJ/mol (3.1%), and passes the marks that were set beforehand.", "check_of_the_search": "Of 139 random reactions that were searched again, with 2.5 times the effort and other random starts, 0 of 263 species and 2 of 32 saddles came out over 4 kJ/mol lower. The largest fall in a barrier was 41 kJ/mol (13%). The reaction enthalpies moved by a mean of 0.1 kJ/mol (0.04%). That leaves out 1 whose repeat hadn't ended.", "products_less_reactants": {"enthalpy_at_298_K_kJ_per_mol": {"ωB97M-V": 472.5, "PBE0-D3(BJ)": 449.3, "r²SCAN-D4": 433.4, "ωB97M(2)": 466.7, "CCSD(T)": 462.5}, "agreement": "The 5 values agree on its sign. They span 39 kJ/mol, or 8% of ωB97M-V's.", "its_parts_kJ_per_mol": {"ωB97M-V electronic energy": 486.7, "spin–orbit shift": 0.0, "PBE0-D3(BJ) zero-point energy": -15.8, "heating to 298 K": 1.6}, "PBE0-D3(BJ)_entropy_at_298_K_J_per_mol_K": 203, "ωB97M-V_Gibbs_energy_at_1_bar_kJ_per_mol": {"298 K": 412, "500 K": 369, "700 K": 327}, "D3(BJ)_dispersion's_part_of_PBE0's_value_kJ_per_mol": 18.8}, "the_broken_bond_in_PBE0-D3(BJ)": {"ligand": "iPr-amd", "binds": "by 2 of its 2 possible donor atoms", "distances_Å": {"Si–N": [1.797, 1.971]}, "sum_of_those_bonds'_orders": 1.07, "ligand's_intrinsic_charge_e": -0.18, "ligand's_Bader_charge_e": -0.7, "electronic_energy_to_part_the_unrelaxed_fragments_kJ_per_mol": 547, "their_relaxation_afterwards_kJ_per_mol": {"the rest": -29, "the ligand": -56}}, "ceilings_on_the_rate": {"method": "A rough ceiling, as no path was searched: the equilibrium constant, times the rate at which the two products would rejoin if every collision of hard spheres 5 Å across did so, and at most kT/h. A barrier to rejoining, a change of spin or the need to line up makes the real rate lower, perhaps by powers of ten. It's the forward rate alone, in the high-pressure limit, so a small molecule at a reactor's pressure can be far slower, and a surface far faster. The rates aren't checked against measurements, and an error of 10 kJ/mol changes one 8-fold at 300 °C. The methods share their entropies, whose error can be tenfold too, and isn't in the spread.", "200 °C": {"log10_of_the_rate_per_s": {"ωB97M-V": -31.7, "PBE0-D3(BJ)": -29.1, "r²SCAN-D4": -27.3, "ωB97M(2)": -31.0, "CCSD(T)": -30.6}, "spread_across_methods_in_powers_of_ten": 4.3, "in_ωB97M-V": {"set_by": "the products' parting", "ΔH_kJ_per_mol": 471, "log10_of_the_prefactor_of_exp(−ΔH/RT)_per_s": 20.4}}, "300 °C": {"log10_of_the_rate_per_s": {"ωB97M-V": -22.6, "PBE0-D3(BJ)": -20.4, "r²SCAN-D4": -19.0, "ωB97M(2)": -22.0, "CCSD(T)": -21.6}, "spread_across_methods_in_powers_of_ten": 3.6, "in_ωB97M-V": {"set_by": "the products' parting", "ΔH_kJ_per_mol": 470, "log10_of_the_prefactor_of_exp(−ΔH/RT)_per_s": 20.3}}, "400 °C": {"log10_of_the_rate_per_s": {"ωB97M-V": -16.2, "PBE0-D3(BJ)": -14.4, "r²SCAN-D4": -13.1, "ωB97M(2)": -15.7, "CCSD(T)": -15.4}, "spread_across_methods_in_powers_of_ten": 3.0, "in_ωB97M-V": {"set_by": "the products' parting", "ΔH_kJ_per_mol": 469, "log10_of_the_prefactor_of_exp(−ΔH/RT)_per_s": 20.2}}}, "species": [{"species": "SiF3(iPr-amd)", "name": "(N,N'-diisopropylacetamidinato)trifluorosilane", "formula": "C8H17F3N2Si", "spin": "singlet", "starts_relaxed": {"by the learned potential": 32, "by DFT, until clearly higher": 1}, "in_PBE0-D3(BJ)": {"bonds_to_the_centre": [{"ligand": "F", "count": 1, "distances_Å": {"Si–F": 1.622}, "bond_order": 0.6, "relaxed_force_constant_N_per_m": 435, "ligand's_intrinsic_charge_e": -0.59}, {"ligand": "F", "count": 2, "distances_Å": {"Si–F": 1.6}, "bond_order": 0.64, "relaxed_force_constant_N_per_m": 484, "ligand's_intrinsic_charge_e": -0.56}, {"ligand": "iPr-amd", "count": 1, "binds": "by 2 of its 2 possible donor atoms", "distances_Å": {"Si–N": [1.797, 1.971]}, "sum_of_those_bonds'_orders": 1.07, "ligand's_intrinsic_charge_e": -0.18}], "angles_degrees": {"F–Si–F": [97, 114], "F–Si–N": [92, 96, 121, 122, 164], "N–Si–N": [68]}, "centre's_charge_e": {"intrinsic": 1.89, "Bader": 3.29}, "dipole_moment_D": 6.5, "highest_filled_level_eV": -6.82, "orbital_gap_eV": 6.25, "zero_point_energy_kJ_per_mol": 670.6, "entropy_at_298_K_J_per_mol_K": 547, "strongest_harmonic_infrared_bands_[cm⁻¹,km/mol]": [[809, 200], [933, 168], [1464, 108], [1541, 416], [1681, 337]], "atoms_Å": "Si 0.000 0.000 0.000; F -1.337 -0.631 -0.667; F -0.656 0.380 1.410; F 0.147 1.240 -0.997; C -0.210 -3.588 -0.154; C 0.871 -2.771 -0.843; C 0.607 -2.626 -2.334; N 1.010 -1.470 -0.215; C 2.114 -0.954 0.358; C 3.395 -1.679 0.533; N 1.819 0.259 0.712; C 2.616 1.187 1.479; C 2.295 2.605 1.041; C 2.368 0.995 2.970; H -1.176 -3.092 -0.251; H -0.283 -4.580 -0.605; H 0.009 -3.707 0.908; H 1.827 -3.290 -0.713; H -0.335 -2.101 -2.499; H 0.543 -3.607 -2.808; H 1.404 -2.060 -2.819; H 3.776 -2.007 -0.435; H 3.237 -2.569 1.144; H 4.140 -1.050 1.013; H 3.675 0.996 1.271; H 2.469 2.733 -0.028; H 1.247 2.835 1.240; H 2.914 3.318 1.587; H 1.312 1.150 3.196; H 2.637 -0.015 3.287; H 2.959 1.705 3.552"}}, {"species": "SiF3", "name": "silicon trifluoride", "formula": "F3Si", "spin": "doublet", "⟨S²⟩_in_ωB97M-V": 0.751, "starts_relaxed": {"by the learned potential": 16, "by DFT, until clearly higher": 3}, "in_PBE0-D3(BJ)": {"bonds_to_the_centre": [{"ligand": "F", "count": 3, "distances_Å": {"Si–F": 1.581}, "bond_order": 0.73, "relaxed_force_constant_N_per_m": 555, "ligand's_intrinsic_charge_e": -0.54}], "angles_degrees": {"F–Si–F": [108]}, "centre's_charge_e": {"intrinsic": 1.63, "Bader": 2.55}, "centre's_intrinsic_spin_population": 0.83, "dipole_moment_D": 1.11, "highest_filled_level_eV": -7.92, "orbital_gap_eV": 4.48, "zero_point_energy_kJ_per_mol": 22.1, "entropy_at_298_K_J_per_mol_K": 283, "strongest_harmonic_infrared_bands_[cm⁻¹,km/mol]": [[282, 20], [399, 58], [826, 75], [954, 371]], "atoms_Å": "Si 0.000 0.000 0.000; F -1.015 0.765 0.940; F -0.079 0.652 -1.438; F 1.459 0.234 0.562"}}, {"species": "iPr-amd", "name": "the neutral radical of the N,N'-diisopropylacetamidinato ligand", "formula": "C8H17N2", "smiles": "CC([N]C(C)C)=NC(C)C", "spin": "doublet", "⟨S²⟩_in_ωB97M-V": 0.785}], "run_times": ["search over shapes, conformers and spins, with the learned potential OrbMol-v2, 3 runs (4 to 31 atoms): 37 to 206 s each on 4 vCPUs (AMD EPYC).", "PBE0-D3(BJ) relaxations and vibrations, in the DFT code (31 atoms): 226 s on 16 vCPUs (AMD EPYC).", "single points in four functionals, with PBE0's charges and bond orders, in the DFT code (31 atoms): 190 s on 16 vCPUs (AMD EPYC).", "PBE0-D3(BJ) relaxations and vibrations, in the DFT code (4 atoms): 34 s on 4 vCPUs (AMD EPYC).", "single points in four functionals, with PBE0's charges and bond orders, in the DFT code (4 atoms): 13 s on 4 vCPUs (AMD EPYC).", "PBE0-D3(BJ) relaxations and vibrations, in the DFT code (27 atoms): 157 s on 8 vCPUs (AMD EPYC).", "single points in four functionals, with PBE0's charges and bond orders, in the DFT code (27 atoms): 99 s on 8 vCPUs (AMD EPYC).", "CCSD(T) in a triple-zeta basis, and MP2 in a quadruple-zeta one, in the DFT code, 2 runs (27 to 31 atoms): 54 to 72 s each on one H200.", "CCSD(T) in a triple-zeta basis, and MP2 in a quadruple-zeta one, in the DFT code (4 atoms): 16 s on 4 vCPUs (AMD EPYC).", "PBE0-D3(BJ) single points of the two unrelaxed fragments, in the DFT code (27 atoms): 15 s on 8 vCPUs (AMD EPYC)."]}